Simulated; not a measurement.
{"formula": "BiAlSe3", "space_group": "Ama2", "property": "Pockels effect", "method": {"name": "r²SCAN perturbation theory for χ⁽²⁾, the Raman tensors and the Born charges, and r²SCAN+rVV10 finite displacements for the vibrations at Γ, in a clamped cell at 0 K and at low optical frequency", "program": "The DFT code, with our own scripts for combining those by Veithen, Gonze and Ghosez's formula", "known_error": "In our tests on ten bulk crystals with gaps over 1.5 eV in r²SCAN, a main entry was typically 16% from the measured one and 0.6 to 1.3 times it, but three or four times off against films of AlN and GaN, and other entries were rougher."}, "notes": ["r is in Voigt's notation, with x, y and z along a, b and c. Symmetry gives the entries that aren't listed, and all change sign in the inverted crystal.", "Each largest value is over all polarisations of the light and directions of the field. The field's sense, which isn't given, is the one that makes r positive, and its parts' signs follow that.", "A field E changes the refractive index n by −n³rE/2.", "If spin–orbit coupling, which this response leaves out, makes the real gap narrower than r²SCAN's is without it, the electrons' response is probably larger.", "Where a cation has a lone pair, as Pb, Bi and Sn can, r²SCAN can greatly overstate the polar distortion, as it did in PbTiO₃ and Sn₂P₂S₆.", "The tests that give the known error had no compound of Bi.", "The remaining notes are on the crystal's structure and ground state.", "Without spin–orbit coupling, the gap in r²SCAN+rVV10 of a compound of Pb, Bi or Po can be far wider than the real one, as it is in PbTe and Bi₂Te₃.", "With spin–orbit coupling a gap in r²SCAN+rVV10 is usually too narrow, so it needn't be nearer the real one than the gap without."], "caution": "The crystal's structure or ground state is in some doubt; see the notes after the results.", "structure": {"cell": {"a": 4.016, "b": 22.27, "c": 6.526}, "sites": [["Bi", "4b", 0.25, 0.1628, 0], ["Al", "4b", 0.25, 0.3827, 0.0562], ["Se", "4b", 0.25, 0.0699, 0.7061], ["Se", "4b", 0.25, 0.286, 0.2143], ["Se", "4b", 0.25, 0.4079, 0.7059]], "relaxed_in": "r²SCAN+rVV10", "starting_structure": "a calculated one from the Alexandria database"}, "values": {"largest_r_pm_per_V": 3.56, "largest_n3r_pm_per_V": 65.8, "largest_n3r_over_the_permittivity_along_the_field_pm_per_V": 7.47, "of_the_largest_r": {"light_polarised": "at θ = 50° from z and φ = 90° from x", "field": "at θ = 54° from z and φ = 90° from x", "electrons_part_pm_per_V": 1.8, "ions_part_pm_per_V": 1.76, "clamped_permittivity_along_the_field": 10.6, "vibrations_that_give_most": [{"frequency_cm-1": 137, "part_pm_per_V": 1.52, "kinetic_energy": "66% on Se and 33% on Bi"}, {"frequency_cm-1": 52, "part_pm_per_V": -1.09, "kinetic_energy": "53% on Bi and 45% on Se"}, {"frequency_cm-1": 179, "part_pm_per_V": 0.89, "kinetic_energy": "86% on Se and 13% on Bi"}]}, "of_the_largest_n3r": {"light_polarised": "at θ = 46° from z and φ = 0° from x", "field": "at θ = 86° from z and φ = 180° from x", "refractive_index": 2.888, "r_pm_per_V": 2.73, "electrons_part_pm_per_V": -0.26, "ions_part_pm_per_V": 3.0, "vibrations_that_give_most": [{"frequency_cm-1": 108, "part_pm_per_V": 1.57, "kinetic_energy": "89% on Se"}, {"frequency_cm-1": 75, "part_pm_per_V": 0.98, "kinetic_energy": "44% on Se, 43% on Bi and 13% on Al"}]}, "of_the_largest_n3r_over_the_permittivity": {"light_polarised": "at θ = 39° from z and φ = 89° from x", "field": "at θ = 80° from z and φ = 90° from x", "refractive_index": 2.657, "r_pm_per_V": 3.16, "electrons_part_pm_per_V": 1.62, "ions_part_pm_per_V": 1.54, "clamped_permittivity_along_the_field": 7.92, "vibrations_that_give_most": [{"frequency_cm-1": 147, "part_pm_per_V": 0.53, "kinetic_energy": "78% on Se and 19% on Bi"}, {"frequency_cm-1": 137, "part_pm_per_V": 0.36, "kinetic_energy": "66% on Se and 33% on Bi"}]}, "r_pm_per_V": {"r42": -2.94, "r51": 2.73, "r23": -2.65, "r33": -1.27, "r13": 0.81}, "electrons_parts_pm_per_V": {"r42": -1.63, "r51": -0.24, "r23": -2.18, "r33": 1.03, "r13": -0.22}, "ions_parts_pm_per_V": {"r42": -1.3, "r51": 2.96, "r23": -0.47, "r33": -2.29, "r13": 1.03}, "refractive_indices_for_light_polarised": {"along a": 2.944, "along b": 2.447, "along c": 2.831}}, "ground_state": {"method": "r²SCAN+rVV10", "program": "dft", "energy_above_hull_meV_per_atom": 32, "magnetic_order": "none"}, "notes_on_the_results": {"notes": ["The electrons' response keeps r²SCAN's own gap, which is about 2.0 eV on its k-mesh, though a mesh can miss the band edges. The cell is clamped, as above its acoustic resonances, so the part that a piezoelectric strain adds is left out.", "The remaining notes are on the crystal's structure and ground state.", "In a separate calculation of its elastic constants at 0 K, a strain lowered the structure's energy, so it came out mechanically unstable. These values are for it undistorted."]}, "run_times": {"this_property": ["r²SCAN DFPT Raman tensors and χ⁽²⁾ with their ground state (10 atoms, 36 k-points, 243-point k-mesh for the density and further k-points of its own for the field's response): 8.8 min on 16 vCPUs (Intel Xeon).", "r²SCAN+rVV10 finite-difference Γ-point phonons with their ground state (10 atoms, 60 k-points): 7.7 min on 4 vCPUs (Intel Xeon Platinum 8488C).", "r²SCAN DFPT permittivity and Born charges with their ground state (10 atoms, 60 k-points, further k-points of its own for the field's response): 22 s on 16 vCPUs (AMD EPYC).", "Together these used 3.0 vCPU-hours."]}}